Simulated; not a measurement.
{"formula": "CdIn2S4", "space_group": "Fd-3m", "property": "relaxed structure and ground state", "method": {"name": "r²SCANh", "program": "dft", "in_general": "The crystal is relaxed with density functional theory in a plane-wave PAW code, using r²SCANh, a hybrid of r²SCAN with a tenth of exact exchange, with spin. DFT starts from a learned potential's guess (PET-MAD or PET-OMat) where that lies near the starting structure, and from the starting structure too where the guess goes far. A few collinear magnetic orders are tried wherever a moment survives, and the relaxation keeps the starting symmetry unless such an order lowers it. All this is at 0 K, for perfectly ordered crystals, without zero-point energy, spin–orbit coupling, a Hubbard U or long-range dispersion forces. Here r²SCAN relaxes each crystal first and searches its magnetic orders. r²SCANh then relaxes it again on a coarser k-mesh, and its energy is corrected to the usual mesh by the change that r²SCAN shows between the two. That leaves an error of about 2 meV per atom in an insulator, and up to 20 in a metal. Where both functionals give a crystal no moments and a gap of over 0.15 eV, and r²SCAN shows that the coarser mesh displaces its structure, that is corrected in the same way.", "caveats": ["It is calculated as a normal spinel, with all the Cd on the tetrahedral sites. Real samples can be partly inverted."]}, "values": {"volume_Å3_per_atom": 23.05, "density_g_per_cm3": 4.84, "formation_energy_eV_per_atom": -0.842, "band_gap_eV": 2.39, "least_direct_gap_eV": 2.52, "magnetic_order": "none"}, "structure": {"origin_choice": 2, "cell": {"a": 10.889}, "sites": [["Cd", "8a", 0.125, 0.125, 0.125], ["In", "16d", 0.5, 0.5, 0.5], ["S", "32e", 0.2595, 0.2595, 0.2595]], "relaxed_in": "r²SCANh", "starting_structure": "a measured one from the Crystallography Open Database", "before_relaxation": {"space_group": "Fd-3m", "origin_choice": 2, "cell": {"a": 10.797}, "sites": [["Cd", "8a", 0.125, 0.125, 0.125], ["In", "16d", 0.5, 0.5, 0.5], ["S", "32e", 0.261, 0.261, 0.261]]}}, "measured": ["Measured at an unlisted temperature: a = 10.797 Å (Hahn and Klingler, Zeitschrift für anorganische und allgemeine Chemie, 1950; COD 9012323). The relaxed volume is 2.6% larger. In the measured cell, the relaxed fractional coordinates put every atom within 0.03 Å of its measured place."], "notes_on_the_results": {"notes": ["Relaxed CdIn₂S₄: space group Fd-3m, 14 atoms in the primitive cell, 23.05 Å³ per atom, 4.84 g/cm³", "Neighbours: Cd has 4 S at 2.54 Å [CdS₄ tetrahedron]. In has 6 S at 2.62 Å [InS₆ octahedron, angles 85 to 95°]. S has 1 Cd at 2.54 Å and 3 In at 2.62 Å. The shortest In–In distance is 3.85 Å.", "Formation energy: −0.842 eV per atom, from hcp Cd (space group P6_3/mmc), tetragonal In (space group I4/mmm) and orthorhombic S₈ (space group Fddd).", "Magnetism: no moments.", "r²SCAN had relaxed the crystal to 23.24 Å³ per atom.", "Band gap (r²SCANh): 2.39 eV, indirect, from a point near k = (0.6, 0.6, 0) to Γ. The least direct gap is 2.52 eV, at Γ. On this structure r²SCAN's gap is 1.82 eV, and its least direct gap is 1.94 eV. Here k is in the reciprocal axes of the conventional cell."]}, "run_times": {"this_calculation": ["r²SCAN single point, 4 runs (14 atoms): from 3 s (16 k-points) to 15 s (3×3×3 k-mesh, spin-polarised) on 4 vCPUs, summing to 34 s.", "r²SCAN relaxation (14 atoms, 3×3×3 k-mesh, 4 steps): 10 s on 4 vCPUs (AMD EPYC).", "r²SCANh relaxation (14 atoms, 16 k-points, 4 steps): 2.1 min on 16 vCPUs (AMD EPYC).", "r²SCAN single point with band energies, 2 runs (14 atoms, 3×3×3 k-mesh): 4 s (bands at 9 k-points) and 10 s (bands at 21 k-points) on 4 vCPUs.", "r²SCANh single point with band energies (14 atoms, 3×3×3 k-mesh, bands at 1 k-point): 29 s on 16 vCPUs (AMD EPYC).", "Together these used 46 vCPU-minutes."]}}